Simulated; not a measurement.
{"formula": "LiTlPtO4", "space_group": "Imma", "property": "effective masses", "method": {"name": "r²SCAN without spin–orbit coupling or phonons, as the bare bands' conductivity masses, averaged over each edge's carriers at 300 K", "program": "The DFT code and BoltzTraP2 26.3.1", "known_error": "We have no test on the edges of a gap that may lie between d levels, whose masses depend strongly on the functional."}, "notes": ["A carrier's mass is the harmonic mean over directions.", "The distance to the next band is the least at one k-point, among the states within 0.1 eV of the edge.", "The remaining notes are on the crystal's structure and ground state.", "In our tests on compounds of Rh, Ir, Pd, Pt or Au with oxygen or a halogen, the gap in r²SCAN was typically 30 to 50% narrower than HSE06's, which may itself be too wide."], "values": {"electron_mass_mₑ": 0.63, "electron_masses_by_direction_mₑ": {"along b": 0.56, "along c": 0.64, "along a": 0.69}, "electron_density_of_states_mass_mₑ": 0.62, "effective_density_of_conduction_states_at_300_K_per_cm3": 1.2e+19, "conduction_bottom_at": "Γ", "distance_to_the_next_conduction_band_eV": 0.87, "hole_mass_mₑ": 1.6, "hole_masses_by_direction_mₑ": {"along b": 1.0, "along c": 1.5, "along a": 4.4}, "hole_density_of_states_mass_mₑ": 1.8, "effective_density_of_valence_states_at_300_K_per_cm3": 6.1e+19, "valence_top_at": "Γ", "distance_to_the_next_valence_band_eV": 0.1}, "structure": {"cell": {"a": 6.187, "b": 6.661, "c": 9.19}, "sites": [["Li", "4e", 0, 0.25, 0.5849], ["Tl", "4a", 0, 0, 0], ["Pt", "4c", 0.25, 0.25, 0.25], ["O", "8h", 0, 0.052, 0.2491], ["O", "8i", 0.245, 0.25, 0.0309]], "relaxed_in": "r²SCAN", "starting_structure": "a calculated one from the Alexandria database"}, "ground_state": {"method": "r²SCAN", "program": "dft", "energy_above_hull_meV_per_atom": 71, "magnetic_order": "none"}, "run_times": {"this_property": ["r²SCAN single point with band energies (14 atoms, 48 k-points, bands at 58 k-points): 16 s on 4 vCPUs (Intel Xeon).", "r²SCAN single point with band energies, 4 runs (14 atoms, 48 k-points): from 5 s (bands at 180 k-points) to 17 s (bands at 237 k-points) on 16 vCPUs, summing to 44 s.", "BoltzTraP2, band interpolation and Boltzmann transport (14 atoms, 4 bands, 447 irreducible k-points): 5 s on 4 vCPUs (AMD EPYC).", "Together these used 13 vCPU-minutes."]}}